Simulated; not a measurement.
{"formula": "Fr2MoOF5", "space_group": "I4mm", "property": "orbital make-up of the electronic states", "method": {"name": "r²SCAN+U (U = 2.7 eV on Mo), with Löwdin's projections of the states", "program": "our DFT code", "known_error": "In our tests on eleven compounds of Cr to Ni, VASP's U, which acts on other orbitals than our DFT code's, gave the d states 1 to 9 points more of the valence edge, in one made the lowest empty state another band's, and moved the d states' centre up by up to 0.4 eV and the anion's p down by up to 0.6 in the five where those were compared, while another choice of orbitals often changes a share by 10 to 60% of itself."}, "notes": ["Our DFT code projects the states on free atoms' orbitals, made orthogonal by Löwdin's method, and our own script averages over energy, so counts and shares are approximate.", "A shell's centre is the mean energy of the middle 80% of its filled states, over all its element's atoms, and its marks are the means around their 10% and 90% points. Its count includes its share of the bonds, so a formally empty shell has one too.", "What a shell has below the lowest energy that is counted, as in the 2s bands of N, O and F, is left out, so its count can be short.", "Energies are from the valence-band top, and states are counted down to −12 eV. A shell may have gaps between its marks, so its centre is a mean and needn't be a level. Weight in a distant band can pull a mark far out, and the centre too.", "The U lowers the filled states of the shell that it acts on and raises the empty ones, so these figures depend on its size.", "The shares of the highest filled and the lowest empty state are means over any states that are degenerate with them. Those within 0.3 eV can differ, since a flatter band nearby can outweigh that state.", "The rest of the states lies in shells that aren't named, such as most elements' outer s, or in no orbital, as between the atoms. Most metals' empty p shells aren't projected on, so their neighbours' counts and shares take in part of that weight.", "The values leave out spin–orbit coupling.", "The remaining notes are on the crystal's structure and ground state.", "Nearly all the compounds of Fr from which the hull is built are copies of like elements' compounds, so a missing competing phase is likelier than usual.", "The gap in r²SCAN+U may be too narrow, but a U on Mo or W can also open a gap in a crystal that is really a metal.", "r²SCAN+U can choose the wrong magnetic order, or give one to a crystal that really has none.", "A U can give moments to a compound with one d electron that really has none, as it does the metal SrVO₃, and VO₂, whose ions really pair."], "caution": "The crystal's structure or ground state is in some doubt; see the notes after the results.", "structure": {"cell": {"a": 6.626, "c": 9.248}, "sites": [["Fr", "4b", 0, 0.5, 0], ["Mo", "2a", 0, 0, 0.2385], ["O", "2a", 0, 0, 0.0542], ["F", "2a", 0, 0, 0.4561], ["F", "8c", 0.209, 0.209, 0.2607]], "relaxed_in": "r²SCAN+U (U = 2.7 eV on Mo)", "starting_structure": "a guess, made by putting other elements into another crystal's structure, with its cell estimated from like compounds, by learned potentials and a fit to DFT's volumes"}, "values": {"filled_shells": {"Mo 4d": {"electrons_per_atom": 3.3, "centre_eV": -4.55, "lower_mark_eV": -6.2, "upper_mark_eV": -0.1}, "O 2p": {"electrons_per_atom": 4.6, "centre_eV": -3.21, "lower_mark_eV": -5.5, "upper_mark_eV": -2.5}, "F 2p": {"electrons_per_atom": 5.6, "centre_eV": -3.76, "lower_mark_eV": -5.7, "upper_mark_eV": -2.6}}, "shares_within_0.3_eV_of_the_valence_band_top_percent": {"Mo 4d": 57, "F 2p": 40, "the rest": 4}, "shares_within_0.3_eV_of_the_conduction_band_bottom_percent": {"Mo 4d": 60, "O 2p": 23, "F 2p": 10, "the rest": 6}, "shares_of_the_highest_filled_state_percent": {"Mo 4d": 55, "F 2p": 42, "the rest": 3}, "shares_of_the_lowest_empty_state_percent": {"Mo 4d": 60, "O 2p": 22, "F 2p": 9, "the rest": 10}, "other_spins_edge_below_the_valence_band_top_eV": 2.48, "other_spins_edge_above_the_conduction_band_bottom_eV": 0.59, "top_and_bottom_have_opposite_spins": false}, "ground_state": {"method": "r²SCAN+U", "program": "our DFT code", "energy_above_hull_meV_per_atom": 0, "magnetic_order": "ferromagnetic", "kind_of_order_is_decided_in_this_method": false}, "notes_on_the_results": {"notes": ["The remaining notes are on the crystal's structure and ground state.", "The magnetic order is undecided, since the lowest states are too close to rank with confidence.", "The gap depends on the order: in r²SCAN+U and on the same k-points, another state, with opposed spins and no net moment, has a gap that is 0.07 eV wider.", "The electrons with a U may settle in several states, and this is the lowest that a search found in this cell."]}, "run_times": {"this_property": ["Our DFT code, r²SCAN+U single point with density of states (9 atoms, 6×6×6 k-mesh, 12×12×12 k-mesh for the density of states, spin-polarised): 83 s on 16 vCPUs (Intel Xeon)."]}}